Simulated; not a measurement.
{"formula": "ScGaGe", "space_group": "Cmcm", "property": "electric field gradients and quadrupole couplings", "method": {"name": "r²SCAN", "program": "dft", "known_error": "In our tests on 74 crystals, 83 quadrupole couplings of various elements lay typically 10% from the measured ones, and within 25% four times in five, though small ones can be far off."}, "notes": ["The gradients are for atoms at rest. Vzz is the tensor's principal value of largest size. A coupling is the size of eQVzz/h, for the isotope's tabulated quadrupole moment Q (Stone, IAEA, INDC(NDS)-0833, 2021)."], "caution": "Some of these results are doubtful; see the notes after them.", "structure": {"cell": {"a": 3.96, "b": 14.472, "c": 3.807}, "sites": [["Sc", "4c", 0, 0.0923, 0.25], ["Ga", "4c", 0, 0.7435, 0.25], ["Ge", "4c", 0, 0.4337, 0.25]], "relaxed_in": "r²SCAN", "starting_structure": "a calculated one from the Alexandria database"}, "values": {"sites": {"Sc": {"Vzz_1e21_V_per_m2": 0.68, "asymmetry": 0.2, "isotope": "45Sc", "quadrupole_coupling_size_MHz": 3.59, "highest_NQR_line_MHz": 0.767}, "Ga": {"Vzz_1e21_V_per_m2": -1.31, "asymmetry": 0.51, "Vzz_axis": "along a", "isotope": "69Ga", "quadrupole_coupling_size_MHz": 5.44, "highest_NQR_line_MHz": 2.83}, "Ge": {"Vzz_1e21_V_per_m2": 12.6, "asymmetry": 0.86, "isotope": "73Ge", "quadrupole_coupling_size_MHz": 59.9, "highest_NQR_line_MHz": 9.36}}}, "ground_state": {"method": "r²SCAN", "program": "dft", "energy_above_hull_meV_per_atom": 68, "magnetic_order": "none"}, "notes_on_the_results": {"notes": ["By Löwdin's projections, Ga's p orbital along the axis of Vzz holds 0.70 electrons, and the two across it 0.70 each on average. These counts move charge from anions to cations, so they compare only between sites with like neighbours, and to about 0.03 electron. In our tests an imbalance of under 0.2 electron followed the gradient poorly.", "At Sc and Ge, a coarser mesh of k-points may change the gradient by up to a quarter, or by 0.04 × 10²¹ V/m² where it is small.", "Where the asymmetry is near 1, Vzz's sign and axis say little.", "The remaining notes are on the crystal's structure and ground state.", "Another structure of this formula, one built by analogy with a form of ScAlGe, in space group Cmcm too but with its atoms arranged differently, lies 7 meV per atom below the crystal."]}, "run_times": {"this_property": ["r²SCAN single point with electric field gradients (6 atoms, 3,584 k-points): 12 s on 16 vCPUs (AMD EPYC).", "r²SCAN single point with electric field gradients (6 atoms, 1,728 k-points): 32 s on 4 vCPUs (Intel Xeon).", "r²SCAN single point (6 atoms, 880 k-points): 52 s on 4 vCPUs (Intel Xeon).", "Together these used 8.8 vCPU-minutes."]}}